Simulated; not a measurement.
{"formula": "YAl3(BO3)4", "space_group": "R32", "property": "relaxed structure and ground state", "method": {"name": "BEEF-vdW", "program": "VASP 6.6.1", "in_general": "The crystal is relaxed with density functional theory in VASP, a plane-wave PAW code, using BEEF-vdW, a nonlocal van der Waals functional that was trained on molecules, solids and surfaces, with spin. DFT starts from a learned potential's guess (PET-MAD or PET-OMat) where that lies near the starting structure, and from the starting structure too where the guess goes far. A few collinear magnetic orders are tried wherever a moment survives, and the relaxation keeps the starting symmetry unless such an order lowers it. All this is at 0 K, for perfectly ordered crystals, without zero-point energy, spin–orbit coupling or a Hubbard U. VASP gives the energies, forces and stresses, and our own optimiser moves the atoms and the cell, with the stress corrected for the finite cutoff."}, "structure": {"cell": {"a": 9.363, "c": 7.33}, "sites": [["Y", "3a", 0, 0, 0], ["Al", "9d", 0.4451, 0, 0], ["B", "3b", 0, 0, 0.5], ["B", "9e", 0.5564, 0, 0.5], ["O", "9e", 0.1484, 0, 0.5], ["O", "9e", 0.4083, 0, 0.5], ["O", "18f", 0.0321, 0.8158, 0.1879]], "relaxed_in": "BEEF-vdW", "starting_structure": "a calculated one from the Materials Project", "before_relaxation": {"space_group": "R32", "cell": {"a": 9.365, "c": 7.312}, "sites": [["Y", "3a", 0, 0, 0], ["Al", "9d", 0.4448, 0, 0], ["B", "3b", 0, 0, 0.5], ["B", "9e", 0.5565, 0, 0.5], ["O", "9e", 0.1486, 0, 0.5], ["O", "9e", 0.4082, 0, 0.5], ["O", "18f", 0.0324, 0.8159, 0.1882]]}}, "values": {"volume_Å3_per_atom": 9.28, "density_g_per_cm3": 3.63, "formation_energy_eV_per_atom": -2.841, "band_gap_eV": 5.51, "least_direct_gap_eV": 5.58, "magnetic_order": "none"}, "notes_on_the_results": {"notes": ["Relaxed YAl₃(BO₃)₄: space group R32, 20 atoms in the primitive cell, 9.28 Å³ per atom, 3.63 g/cm³", "Neighbours: Y has 6 O at 2.34 Å [distorted YO₆ trigonal prism; 6 more O at 3.09 Å]. Al has 6 O (2 at 1.88, 2 at 1.94 and 2 at 1.95 Å) [AlO₆ octahedron, angles 77 to 99°]. B1 and B2 have 3 O at 1.37 to 1.39 Å. O1 and O2 have 1 B at 1.39 Å and 2 Al at 1.94 to 1.95 Å. O3 has 1 B at 1.37 Å, 1 Al at 1.88 Å (B–O–Al 134°) and 1 Y at 2.34 Å. The shortest Al–Al distance is 3.04 Å and Y–Al 3.68 Å.", "Formation energy: −2.841 eV per atom, from hcp Y (space group P6_3/mmc), fcc Al (space group Fm-3m), α-rhombohedral B (space group R-3m) and O₂ molecules.", "Magnetism: no moments survive from a start with parallel spins.", "Band gap (BEEF-vdW): 5.51 eV, indirect, from the zone-boundary point k = (0, 1, 0.5) to a point near k = (0.04, 0, 0.55). The least direct gap is 5.58 eV, at a point near k = (0.19, 0.05, 0.57). Here k is in the reciprocal axes of the conventional cell."]}, "run_times": {"this_calculation": ["VASP, BEEF-vdW single point, 2 runs (20 atoms): 38 s (5×5×5 k-mesh) and 52 s (3×3×3 k-mesh, spin-polarised, light settings) on 32 vCPUs.", "The learned potential PET-OMat, finite-difference Hessian to precondition DFT's relaxation (20 atoms): 9 s on 4 vCPUs (Intel Xeon).", "VASP, BEEF-vdW relaxation (20 atoms, 3×3×3 k-mesh, 3 steps): 46 s on 32 vCPUs (AMD EPYC).", "VASP, BEEF-vdW single point with band energies (20 atoms, 4×4×4 k-mesh, bands at 128 k-points): 93 s on 32 vCPUs (Intel Xeon).", "Together these used 2.0 vCPU-hours."]}}